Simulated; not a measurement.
{"film": "Ir", "face": "Ir(211)", "precursor": "Ir(acac)(CO)2", "co_reactants": ["CH3OH"], "abbreviations": {"Hacac": "acetylacetone (enol), C5H8O2", "acac": "acetylacetonate, C5H7O2"}, "about": "A calculated cycle of thermal atomic layer deposition (ALD), in growth on one face of the film itself, so it says nothing of nucleation on another material. Its values are calculated, and use a measurement only where they say so. The precursor and the process may never have been tried, and volatility wasn't calculated. * marks an adsorbed species, (g) a gas and (s) a solid. Formulas show which atoms are joined, and no multiple bonds.", "caveat": "In rev-vdW-DF2's tests of this slab with Cl, CO and an adatom, a finer k-mesh than the energies' moved an energy of adsorption by up to 0.008 eV (0.4%), a wider cell (where the site was the same) by 0.009 eV (0.5%), and more held layers by 0.02 eV (1.2%), where the percentages are of those energies' mean size.", "series": ["Thermal ALD on Ir(211) with CH3OH, in which the metal's precursor changes", "Thermal ALD on Ir(211) from Ir(acac)(CO)2, in which the co-reactant changes", "Thermal ALD from Ir(acac)(CO)2 and CH3OH, in which the film or its face changes"], "conditions": "Ir(acac)(CO)2 at 10 Pa for 2 s, then CH3OH at 100 Pa for 10 s, each followed by 5 s in vacuum.", "method": {"slab": "The slab was cut from the crystal at rev-vdW-DF2's lattice (a = 3.859 Å), and is 8.5 Å thick, with its lowest 50% of atoms held. It has (111) terraces three atoms wide, between (100) steps.", "dft": "Plane-wave PAW DFT in our DFT code. Each adsorbed fragment and each step was calculated alone on a slab about 11 to 14 Å wide. Learned potentials proposed poses and paths, and rev-vdW-DF2 gave the structures and the adsorbates' harmonic vibrations. r²SCAN+rVV10, optB88-vdW and RPBE are single points on those. optB88-vdW is close kin to rev-vdW-DF2, so their agreement shows little. RPBE has no dispersion, and can leave a molecule unbound on those structures, which acts as a false barrier to its landing, so its kinetics means little for bulky precursors.", "network": "The steps were listed by rule: the loss of each ligand, the scissions of small fragments, chosen transfers of H and of ligands, and the ways to volatile products. A step outside that list may be faster. A metal complex or silane that any of our cycles doses is taken only in the pose in which it lands, even where a step makes it on the face. Some have a form that is lower by 0.2 to about 2 eV, so such a step can be far too slow. A larger ligand breaks down only by the one or two routes that a rough search with the learned potential PET-MAD found easiest, and takes H in one order. That choice matters: for one Ru precursor, adding other cycles' carbon fragments cut the growth 7 to 600 times, and the precursor's own deposition thousands of times.", "rates": "Harmonic transition-state theory, on the adsorbates' own modes less a saddle's lowest, with those under 50 cm⁻¹ raised to that, and ideal gases with their full entropy. There's no tunnelling, and equivalent paths count once. Diffusion and a molecule's landing in its adsorbed state are assumed to have no barrier. An atom joins or leaves a solid, with no barrier, as a bare adatom. On a flat face a lone one usually lies well above the solid, so the last ligand may leave more easily at a real step or island. A metal atom can also do so with one of the face's O, as at a kink, and in a further run with one halogen. Either can give etching, which may or may not be real. Where DFT's layers of a compound film's own elements, or of Al or Zn, gather into islands, atoms also pass straight between those and the solids, which can speed etching as well as growth, though a step's values are a lone adatom's. Other atoms first have to leave theirs.", "simulation": "Our own mean-field rate equations, with 15 sites a nm² and nothing fitted to measurements, ran from the clean face for up to 100 cycles. Residues can go on building up for thousands, so even a growth that isn't marked as still changing may later fall, or stop. By-products never return, one with a metal, Si or B but no C or H leaves no faster than its vapour pressure in that functional allows (where it isn't also a reactant, and the calculated solids and 100 Pa of O2 can make it up; RPBE's is often many powers of ten above the others', and can give false etching), and the face keeps its structure. In a cycle, residues stay on top and block the face, and a solid that their chemical potentials favour is only noted. The precursor was also run by itself, on the steps that all its cycles on this face share, and once more with its metal's carbides, nitrides, oxides and phosphides free to grow and one atomic layer of the film within reach. Any carbon of its own can also become graphite, with no barrier, in a third such run, and in no other. In those three its own O, and its N except on a nitride, are crowded as its other fragments are. No other solid has a surface of its own, so the model can miss the growth of an oxide that ends a real window. The cycles ended sooner only where they repeated exactly, or were very slow to integrate. Any others are marked as still changing if their deposit varied by over 5% plus 0.005 atoms a nm² in the last 30, unless they swing. A swing's mean can depend on the time steps. Bare foreign adatoms that are under 1e-20 a site name no solid, unless the face also holds islands of them, or bare carbon chains.", "crowding": "A fragment's binding weakens as in DFT's layers of it, or of one with the same two or more atoms other than H, and steeply beyond the densest, which a small cell can make too sharp for a large ligand. Any other, and NH3, is raised by the layer's spreading pressure times its van der Waals footprint, and if it's volatile by at most its binding. Any attraction in DFT's layers is left out, unless single atoms gather into islands. A gas with a calculated vapour pressure counts as volatile above 1e-4 Pa, a sharp switch that can itself start or stop the growth. Only this cycle's own layers lend their curves, so another cycle on this face may crowd the same fragment differently. A molecule that may lie on top of the layer takes almost no room, so one that evaporates slowly can pile up past a layer. A metal complex's saddle is raised as its reactants are, and any other by the mean of its two sides. There are no hydrogen bonds between unlike species, so NH3 and H2O are hindered too much. In 5678 of our rev-vdW-DF2 calculations of a fragment or a saddle in a layer of another, made after this rule was chosen, the mean rise was 0.52 eV, and 0.80 eV by this rule, whose mean error was 0.50 eV (77% of the rises' mean size). 40% of those layers were of O, CO, Cl or F, and 75% on pure metals. A full layer can jam, since a step's products need their whole size in it, which can give a false lack of growth. Growth can be very sensitive to those sizes: making one residue 7% smaller cut one cycle's a hundredfold, and giving fragments that differ only in H their own sizes, in place of one, moved some onsets by over 200 K, in several functionals alike. The model also assumes that H crowds only H, that bare metal atoms crowd only each other, that a co-reactant's own O, N, halogen, Si, B, Al or Zn species crowd only each other (but for O beside a halide or oxide precursor), and that all the rest crowd each other. In DFT's layers those groups do crowd each other. The assumption stands in for a real layer's defects and for reactions on top of it, so the groups' amounts can add up to more than a real face holds. One further run has a single group. Where a layer was calculated in two cells, and its lone fragment binds more strongly in the wider one than in the narrower, that gain is left out, as is any smaller repulsion."}, "checks_against_measurements": ["This model missed our pass mark against published processes (70% of each outcome right, and temperatures within 50 K, better than guessing their median and 75% in order). So did an earlier version, whose cases guided its changes. It ran at its own doses, on flat faces, and is fitted to no case, but wasn't built blind to any. Growth counted, self-limited or not, at any temperature that the paper tried, unless one foreign solid stayed favoured. The figures are rev-vdW-DF2's. Its new cases are too few for a pass. Of 6 processes that grew the metal, it grew it in 3, but all of those are just old cases with one more dose. In 6 that grew an oxide or a nitride, it grew no metal, but nothing else either. For 7 precursors, its temperatures of decomposition were a mean 219 K from the published ones (42% of the absolute temperature; +162 K with its sign), or 120 K (23%; +40 K) if their carbon can become graphite, against 85 K for guessing their median. Many of the published ones are only upper bounds, and one is disputed. On the old cases, which are no test of the changes, it grew the metal in 19 of the 24 that did (RPBE in 4, and rev-vdW-DF2 in 2 if every adsorbate crowds every other), and wrongly in 3 of the 11 that didn't. It was off by 78 K (16%; +58 K) in 18 lowest reported temperatures of growth, against 47 K for guessing, and by 267 K (50%; +255 K) in 8 of decomposition, or 126 K (24%; +37 K) with graphite, against 86 K. Temperatures outside 50 to 650 °C count as those ends, and without graphite 9 of the 15 precursors didn't decompose below 650 °C. Most of the processes that grew the metal burn the ligands of Ru, Rh or Ir, and none confirms the model's growth from a chloride, or of a silicide or an aluminide.", "Against the tabulated enthalpies of 26 whole reactions of 12 precursors (halides, carbonyls and RuO₄), for each molecule of precursor, the mean absolute error was 1.57 eV (47% of the mean size) in rev-vdW-DF2, 1.59 (47%) in r²SCAN+rVV10, 1.94 (57%) in optB88-vdW and 1.76 (52%) in RPBE. Every one was too far uphill in every method, so the methods' spread doesn't show this error. VASP repeated three of them in all but RPBE, and was a further 0.05 to 0.36 eV uphill (2% to 13% of the error). In rev-vdW-DF2, 93 differences between them of over 0.3 eV (5.1 on average) were 15% off, and 95% had the right sign. So rev-vdW-DF2 missed our pass mark (0.5 eV and 15%). For 3 that burn two precursors' ligands, the mean absolute error was 5.53 eV (8.9% of the mean size) in rev-vdW-DF2, 4.46 (7.1%) in r²SCAN+rVV10, 5.67 (9.1%) in optB88-vdW and 4.88 (7.8%) in RPBE. So rev-vdW-DF2 missed our pass mark (the same).", "Against 15 barriers of small molecules on Ru, Rh, Ir and NiAl, derived from measurements (three are those of functionals that match molecular beams, one of them RPBE), the mean absolute error was 0.41 eV (46% of the mean size) in rev-vdW-DF2, 0.50 (55%) in r²SCAN+rVV10, 0.35 (39%) in optB88-vdW and 0.16 (18%) in RPBE. On average rev-vdW-DF2 put the 7 from the gas 0.56 eV (77%) too low, the 5 splittings on the surface 0.29 eV (31%) too low and the 3 recombinations 0.28 eV (22%) too high. In rev-vdW-DF2, 29 differences between them of over 0.2 eV (0.87 on average) were 58% off, and 86% had the right sign. So rev-vdW-DF2 missed our pass mark (0.2 eV and 25%, with differences under 50% off and 85% right in sign). RPBE met it. Trends between faces are barely tested. No measured case had a halogen, a precursor or a large ligand, or was on Mo or a silicide.", "Against 9 binding energies of H, O and small molecules on Ru, Rh and Ir, derived from measurements, the mean absolute error was 0.33 eV (29% of the mean size) in rev-vdW-DF2, 0.49 (43%) in r²SCAN+rVV10, 0.33 (29%) in optB88-vdW and 0.29 (25%) in RPBE. In rev-vdW-DF2, all of them were too strong. RPBE's error is mostly that of NH₃ and two alkanes, which it binds too weakly or not at all. In rev-vdW-DF2, 7 differences between them of over 0.2 eV (0.61 on average) were 25% off, and 100% had the right sign. So rev-vdW-DF2 missed our pass mark (0.2 eV and 25%, with differences under 50% off and 85% right in sign). Trends between faces are barely tested. No measured case had a halogen, a precursor or a large ligand, or was on Mo or a compound."], "this_network": {"fragments": 60, "steps": {"with a saddle": 88, "with no saddle on their lowest proposed path": 2}, "layers": 11}, "how_steps_are_given": "Each functional's list is the reaction energy and the barrier (electronic, in eV), and log10 of the rate constant per second at 200, 300 and 400 °C. All are for the bare face, and count from reactants that lie apart, so crowding changes them. A rate is the constant times each reactant's coverage, and a landing's is for one site at its dose's pressure. The bonds and the prefactor are rev-vdW-DF2's, and the prefactor goes with the electronic barrier at 300 °C. The lists of fastest steps rank only scissions, chosen transfers and desorption, and not additions or most other reverse steps, which may be faster.", "cycle": {"simulation": "rev-vdW-DF2's at 400 °C", "outcome": "no growth of Ir, with solid C favoured", "route": "A closed route for one unit of film, which doesn't run at any useful rate. It's pieced together from the commonest steps in any of that simulation's cycles, with a preference for taking up a co-reactant and for ordinary by-products.", "net": {"reaction": "Ir(acac)(CO)2(g) + 9/2 CH3OH(g) → Ir(s) + 4 CH3CHO(g) + 7/2 HCHO(g) + H2O(g)", "electronic energy, and free energy at 200, 300 and 400 °C with each gas at 1 bar, in eV": {"rev-vdW-DF2": [3.36, 0.51, 0.04, -0.44], "r²SCAN+rVV10": [3.86, 1.02, 0.54, 0.07], "optB88-vdW": [3.38, 0.54, 0.07, -0.41], "RPBE": [2.94, 0.09, -0.38, -0.86]}, "agreement": "The functionals disagree on the sign at 300 °C, where they differ by up to 0.92 eV, or 357% of its mean size.", "by_other_methods": {"about": "Enthalpy at 298 K, partly from measurement. The gases and the solid's free atoms are in each method, in Gaussians, with rev-vdW-DF2's vibrations. The atoms condense by their elements' measured enthalpies of sublimation (CRC Handbook, 2000), and a compound forms from its elements in rev-vdW-DF2. It has no spin–orbit coupling, whose lowering of a heavy atom would put deposition further downhill. No rate or simulation uses it. Against the tabulated enthalpies of 12 reductions of gaseous halides and oxides by H₂, the mean absolute error was 0.46 eV (20% of the mean size) in ωB97M-V, 0.55 (23%) in ωB97M(2) and 0.35 (15%) in CCSD(T). So ωB97M-V missed our pass mark (0.5 eV and 15%). On the 26 reactions by which the slabs' methods were checked, the mean absolute error was 0.72 eV (21% of the mean size) in ωB97M-V, 0.85 (25%) in ωB97M(2) and 0.32 (9.4%) in CCSD(T). On the 3 that burn ligands, the mean absolute error was 1.68 eV (2.7% of the mean size) in ωB97M-V, 1.68 (2.7%) in ωB97M(2) and 0.32 (2.1%) in CCSD(T) (on the 1 that gave a value). No scored case had Rh or Ir.", "enthalpy_at_25_°C_eV": {"CCSD(T)": 3.11, "ωB97M-V": 2.82, "ωB97M(2)": 3.57}}}, "doses": [{"dose": "Ir(acac)(CO)2", "sum": "Ir(acac)(CO)2(g) + 1/2 CHC* + 17/2 H* → Ir(s) + 4 CH3CHO(g)", "steps": [{"step": "Ir(acac)(CO)2(g) → Ir(acac)(CO)2*", "rev-vdW-DF2": [-4.36, 0.0, 3.6, 3.6, 3.6], "r²SCAN+rVV10": [-5.1, 0.0, 3.6, 3.6, 3.6], "optB88-vdW": [-4.24, 0.0, 3.6, 3.6, 3.6], "RPBE": [-1.97, 0.0, 3.6, 3.6, 3.6]}, {"step": "Ir(acac)(CO)2* → Ir(CO)2* + acac*", "rev-vdW-DF2": [-0.71, 0.06, 12.4, 12.5, 12.5], "r²SCAN+rVV10": [-0.69, 0.1, 11.9, 12.1, 12.2], "optB88-vdW": [-0.63, 0.04, 12.6, 12.7, 12.7], "RPBE": [-1.01, 0.0, 13.0, 13.1, 13.1], "bonds_at_the_saddle": "Ir–O 2.85 Å", "log10_prefactor": 13.0}, {"step": "acac* → CH3C(CH)O* + CH3CO*", "rev-vdW-DF2": [-0.55, 0.65, 6.5, 7.7, 8.5], "r²SCAN+rVV10": [-0.6, 0.68, 6.2, 7.4, 8.3], "optB88-vdW": [-0.56, 0.64, 6.7, 7.8, 8.6], "RPBE": [-0.72, 0.66, 6.5, 7.6, 8.5], "bonds_at_the_saddle": "C–C 2.10 Å", "log10_prefactor": 13.4}, {"step": "CH3C(CH)O* → CH3CO* + CH*", "rev-vdW-DF2": [-0.5, 1.0, 2.5, 4.3, 5.5], "r²SCAN+rVV10": [-0.59, 1.05, 2.0, 3.9, 5.2], "optB88-vdW": [-0.44, 1.09, 1.6, 3.5, 4.9], "RPBE": [-0.51, 1.11, 1.4, 3.4, 4.7], "bonds_at_the_saddle": "C–C 1.78 Å", "log10_prefactor": 13.1}, {"step": "Ir(CO)2* → Ir(CO)* + CO*", "rev-vdW-DF2": [-0.34, 0.08, 12.1, 12.2, 12.3], "r²SCAN+rVV10": [-0.41, 0.05, 12.3, 12.4, 12.5], "optB88-vdW": [-0.35, 0.06, 12.2, 12.3, 12.4], "RPBE": [-0.48, 0.05, 12.4, 12.5, 12.5], "bonds_at_the_saddle": "Ir–C 2.37 Å", "log10_prefactor": 12.9}, {"step": "Ir(CO)* → Ir* + CO*", "rev-vdW-DF2": [-0.03, 0.45, 8.0, 8.8, 9.3], "r²SCAN+rVV10": [-0.07, 0.46, 7.9, 8.7, 9.3], "optB88-vdW": [-0.03, 0.46, 7.8, 8.6, 9.2], "RPBE": [-0.01, 0.52, 7.1, 8.1, 8.8], "bonds_at_the_saddle": "Ir–C 2.41 Å", "log10_prefactor": 12.7}, {"step": "CHC* → C2* + H*", "times": "1/2", "rev-vdW-DF2": [0.2, 1.07, 3.0, 4.9, 6.1], "r²SCAN+rVV10": [0.09, 1.04, 3.3, 5.1, 6.3], "optB88-vdW": [0.26, 1.13, 2.4, 4.3, 5.7], "RPBE": [0.26, 1.14, 2.4, 4.3, 5.6], "bonds_at_the_saddle": "C–H 1.53 Å", "log10_prefactor": 14.3}, {"step": "C2* → 2 C*", "times": "1/2", "rev-vdW-DF2": [0.08, 1.48, -2.5, 0.2, 2.1], "r²SCAN+rVV10": [-0.02, 1.49, -2.6, 0.1, 2.1], "optB88-vdW": [0.02, 1.42, -1.9, 0.7, 2.6], "RPBE": [0.0, 1.43, -2.0, 0.6, 2.5], "bonds_at_the_saddle": "C–C 2.25 Å", "log10_prefactor": 13.2}, {"step": "C* + H* → CH*", "rev-vdW-DF2": [-0.05, 0.89, 3.9, 5.6, 6.7], "r²SCAN+rVV10": [0.08, 0.97, 3.1, 4.9, 6.1], "optB88-vdW": [-0.09, 0.9, 3.8, 5.5, 6.7], "RPBE": [-0.12, 0.87, 4.1, 5.7, 6.9], "bonds_at_the_saddle": "C–H 1.51 Å", "log10_prefactor": 13.4}, {"step": "CH* + H* → CH2*", "times": "2", "rev-vdW-DF2": [0.4, 0.89, 3.4, 5.1, 6.3], "r²SCAN+rVV10": [0.51, 0.98, 2.4, 4.3, 5.6], "optB88-vdW": [0.3, 0.86, 3.6, 5.3, 6.5], "RPBE": [0.27, 0.84, 3.9, 5.5, 6.7], "bonds_at_the_saddle": "C–H 1.22 Å", "log10_prefactor": 12.9}, {"step": "CO* + CH2* → CH2CO*", "times": "2", "rev-vdW-DF2": [1.27, 1.3, -2.0, 0.5, 2.2], "r²SCAN+rVV10": [1.44, 1.44, -3.4, -0.7, 1.2], "optB88-vdW": [1.28, 1.33, -2.2, 0.3, 2.0], "RPBE": [1.38, 1.4, -3.0, -0.4, 1.4], "bonds_at_the_saddle": "C–C 1.54 Å", "log10_prefactor": 11.9}, {"step": "CH2CO* + H* → CH3CO*", "times": "2", "rev-vdW-DF2": [-0.04, 0.96, 2.4, 4.1, 5.4], "r²SCAN+rVV10": [0.0, 0.93, 2.7, 4.4, 5.6], "optB88-vdW": [-0.1, 1.01, 1.9, 3.7, 5.0], "RPBE": [-0.13, 1.0, 2.0, 3.8, 5.1], "bonds_at_the_saddle": "C–H 1.49 Å", "log10_prefactor": 12.6}, {"step": "CH3CO* + H* → CH3CHO*", "times": "4", "rev-vdW-DF2": [0.81, 0.84, 2.8, 4.4, 5.6], "r²SCAN+rVV10": [0.93, 0.93, 1.5, 3.5, 4.9], "optB88-vdW": [0.77, 0.83, 2.9, 4.5, 5.7], "RPBE": [0.88, 0.93, 1.8, 3.6, 4.9], "bonds_at_the_saddle": "C–H 1.18 Å", "log10_prefactor": 11.8}, {"step": "CH3CHO* → CH3CHO(g)", "times": "4", "rev-vdW-DF2": [1.67, 1.67, 0.5, 3.4, 5.5], "r²SCAN+rVV10": [1.92, 1.92, -2.3, 1.2, 3.5], "optB88-vdW": [1.65, 1.65, 0.7, 3.6, 5.6], "RPBE": [0.84, 0.84, 9.2, 10.7, 11.6], "log10_prefactor": 18.1}, {"step": "Ir* → Ir(s)", "reaction_energy_eV": {"rev-vdW-DF2": -0.52, "r²SCAN+rVV10": -0.51, "optB88-vdW": -0.49, "RPBE": -0.47}}]}, {"dose": "CH3OH", "sum": "9/2 CH3OH(g) → 7/2 HCHO(g) + H2O(g) + 1/2 CHC* + 17/2 H*", "steps": [{"step": "CH3OH(g) → CH3OH*", "times": "9/2", "rev-vdW-DF2": [-0.92, 0.0, 5.2, 5.1, 5.1], "r²SCAN+rVV10": [-1.11, 0.0, 5.2, 5.1, 5.1], "optB88-vdW": [-0.93, 0.0, 5.2, 5.1, 5.1], "RPBE": [-0.27, 0.0, 4.2, 3.9, 3.8]}, {"step": "CH3OH* → CH2OH* + H*", "rev-vdW-DF2": [-0.79, 0.46, 8.7, 9.3, 9.8], "r²SCAN+rVV10": [-0.92, 0.39, 9.4, 9.9, 10.3], "optB88-vdW": [-0.69, 0.56, 7.7, 8.5, 9.1], "RPBE": [-0.65, 0.56, 7.6, 8.4, 9.0], "bonds_at_the_saddle": "C–H 1.39 Å", "log10_prefactor": 13.4}, {"step": "CH2OH* → CH2* + OH*", "rev-vdW-DF2": [-0.84, 0.53, 8.6, 9.5, 10.1], "r²SCAN+rVV10": [-0.94, 0.57, 8.2, 9.2, 9.8], "optB88-vdW": [-0.85, 0.48, 9.1, 9.9, 10.5], "RPBE": [-0.87, 0.45, 9.5, 10.2, 10.7], "bonds_at_the_saddle": "C–O 2.15 Å", "log10_prefactor": 14.2}, {"step": "CH3OH* → CH3O* + H*", "times": "7/2", "rev-vdW-DF2": [-0.77, 0.55, 8.5, 9.2, 9.7], "r²SCAN+rVV10": [-0.87, 0.63, 7.7, 8.6, 9.2], "optB88-vdW": [-0.75, 0.57, 8.3, 9.1, 9.6], "RPBE": [-0.69, 0.58, 8.2, 9.0, 9.5], "bonds_at_the_saddle": "O–H 1.39 Å", "log10_prefactor": 14.1}, {"step": "CH3O* → HCHO* + H*", "times": "7/2", "rev-vdW-DF2": [-0.49, 0.43, 9.5, 10.0, 10.4], "r²SCAN+rVV10": [-0.56, 0.4, 9.7, 10.3, 10.6], "optB88-vdW": [-0.39, 0.53, 8.4, 9.2, 9.7], "RPBE": [-0.45, 0.44, 9.3, 9.9, 10.3], "bonds_at_the_saddle": "C–H 1.51 Å", "log10_prefactor": 13.8}, {"step": "HCHO* → HCHO(g)", "times": "7/2", "rev-vdW-DF2": [1.8, 1.8, -1.4, 1.7, 3.9], "r²SCAN+rVV10": [2.05, 2.05, -4.1, -0.4, 2.1], "optB88-vdW": [1.75, 1.75, -0.9, 2.1, 4.3], "RPBE": [1.19, 1.19, 5.0, 7.1, 8.5], "log10_prefactor": 17.6}, {"step": "CH2* → CH* + H*", "rev-vdW-DF2": [-0.4, 0.49, 8.3, 9.0, 9.6], "r²SCAN+rVV10": [-0.51, 0.47, 8.5, 9.3, 9.8], "optB88-vdW": [-0.3, 0.57, 7.5, 8.4, 9.0], "RPBE": [-0.27, 0.56, 7.5, 8.4, 9.1], "bonds_at_the_saddle": "C–H 1.22 Å", "log10_prefactor": 13.4}, {"step": "CH* → C* + H*", "rev-vdW-DF2": [0.05, 0.94, 4.4, 6.0, 7.1], "r²SCAN+rVV10": [-0.08, 0.89, 4.9, 6.4, 7.4], "optB88-vdW": [0.09, 0.99, 3.9, 5.5, 6.7], "RPBE": [0.12, 0.99, 3.9, 5.5, 6.7], "bonds_at_the_saddle": "C–H 1.51 Å", "log10_prefactor": 14.2}, {"step": "OH* + H* → H2O*", "rev-vdW-DF2": [0.73, 1.34, -0.5, 2.0, 3.7], "r²SCAN+rVV10": [0.84, 1.53, -2.4, 0.3, 2.3], "optB88-vdW": [0.72, 1.35, -0.5, 1.9, 3.6], "RPBE": [0.65, 1.3, 0.0, 2.4, 4.0], "bonds_at_the_saddle": "O–H 1.41 Å", "log10_prefactor": 13.8}, {"step": "H2O* → H2O(g)", "rev-vdW-DF2": [0.72, 0.72, 7.8, 9.0, 9.7], "r²SCAN+rVV10": [0.9, 0.9, 5.9, 7.4, 8.4], "optB88-vdW": [0.71, 0.71, 8.0, 9.1, 9.8], "RPBE": [0.29, 0.29, 12.4, 12.8, 13.0], "log10_prefactor": 15.3}, {"step": "2 C* → C2*", "times": "1/2", "rev-vdW-DF2": [-0.08, 1.4, -1.5, 1.1, 2.9], "r²SCAN+rVV10": [0.02, 1.51, -2.7, 0.1, 2.1], "optB88-vdW": [-0.02, 1.4, -1.5, 1.1, 2.9], "RPBE": [0.0, 1.43, -1.9, 0.8, 2.6], "bonds_at_the_saddle": "C–C 2.25 Å", "log10_prefactor": 13.4}, {"step": "C2* + H* → CHC*", "times": "1/2", "rev-vdW-DF2": [-0.2, 0.87, 3.8, 5.4, 6.6], "r²SCAN+rVV10": [-0.09, 0.95, 2.9, 4.7, 6.0], "optB88-vdW": [-0.26, 0.87, 3.8, 5.4, 6.6], "RPBE": [-0.26, 0.87, 3.8, 5.4, 6.6], "bonds_at_the_saddle": "C–H 1.53 Å", "log10_prefactor": 13.1}]}]}, "competing_reactions": {"fastest_steps_of_each_reactant_and_ligand": {"Ir(acac)(CO)2*": [{"step": "Ir(acac)(CO)2* → Ir(acac)(CO)* + CO*", "rev-vdW-DF2": [-0.58, 0.02, 12.5, 12.6, 12.6], "r²SCAN+rVV10": [-0.63, 0.0, 12.7, 12.7, 12.7], "optB88-vdW": [-0.56, 0.01, 12.7, 12.7, 12.7], "RPBE": [-0.76, 0.0, 12.9, 12.9, 12.9], "bonds_at_the_saddle": "Ir–C 2.34 Å", "log10_prefactor": 12.7}, {"step": "Ir(acac)(CO)2* → Ir(CO)2* + acac*", "values": "as above"}, {"step": "Ir(acac)(CO)2* → Ir(CH3C(O)CC(CH3)O)(CO)2* + H*", "rev-vdW-DF2": [-0.46, 1.04, 4.2, 5.9, 7.1], "r²SCAN+rVV10": [-0.48, 1.1, 3.5, 5.3, 6.6], "optB88-vdW": [-0.38, 1.12, 3.3, 5.2, 6.5], "RPBE": [-0.58, 0.93, 5.3, 6.8, 7.9], "bonds_at_the_saddle": "C–H 1.52 Å", "log10_prefactor": 15.0}, {"step": "Ir(acac)(CO)2* → Ir(acac)(CO)2(g)", "rev-vdW-DF2": [4.36, 4.36, -28.1, -20.1, -14.4], "r²SCAN+rVV10": [5.1, 5.1, -36.0, -26.6, -20.0], "optB88-vdW": [4.24, 4.24, -26.9, -19.1, -13.6], "RPBE": [1.97, 1.97, -2.7, 0.9, 3.4], "log10_prefactor": 18.3}], "CH3OH*": [{"step": "CH3OH* → CH2OH* + H*", "values": "as above"}, {"step": "CH3OH* → CH3O* + H*", "values": "as above"}, {"step": "CH3OH* → CH3OH(g)", "rev-vdW-DF2": [0.92, 0.92, 7.0, 8.6, 9.6], "r²SCAN+rVV10": [1.11, 1.11, 5.0, 6.8, 8.1], "optB88-vdW": [0.93, 0.93, 6.9, 8.4, 9.5], "RPBE": [0.27, 0.27, 13.0, 13.1, 13.1], "log10_prefactor": 16.6}], "acac*": [{"step": "acac* → CH3C(O)CC(CH3)O* + H*", "rev-vdW-DF2": [-0.38, 0.55, 8.3, 9.2, 9.8], "r²SCAN+rVV10": [-0.44, 0.57, 8.1, 9.0, 9.7], "optB88-vdW": [-0.37, 0.57, 8.2, 9.1, 9.7], "RPBE": [-0.48, 0.51, 8.8, 9.6, 10.1], "bonds_at_the_saddle": "C–H 1.49 Å", "log10_prefactor": 14.1}, {"step": "acac* + CH3OH* → Hacac* + CH3O*", "rev-vdW-DF2": [-0.17, 0.59, 7.1, 8.0, 8.6], "r²SCAN+rVV10": [-0.21, 0.65, 6.4, 7.4, 8.1], "optB88-vdW": [-0.17, 0.58, 7.2, 8.1, 8.7], "RPBE": [-0.01, 0.67, 6.3, 7.3, 8.0], "bonds_at_the_saddle": "O–H 1.47 Å, O–H 1.10 Å", "log10_prefactor": 13.2}, {"step": "acac* → CH3C(CH)O* + CH3CO*", "values": "as above"}], "CO*": [{"step": "CO* → CO(g)", "rev-vdW-DF2": [2.45, 2.45, -9.7, -5.3, -2.3], "r²SCAN+rVV10": [2.71, 2.71, -12.5, -7.6, -4.2], "optB88-vdW": [2.4, 2.4, -9.1, -4.8, -1.9], "RPBE": [2.14, 2.14, -6.4, -2.6, 0.1], "log10_prefactor": 16.2}, {"step": "CO* → C* + O*", "rev-vdW-DF2": [0.77, 2.07, -9.9, -6.1, -3.5], "r²SCAN+rVV10": [0.7, 2.1, -10.2, -6.4, -3.7], "optB88-vdW": [0.83, 2.17, -11.0, -7.0, -4.3], "RPBE": [1.08, 2.54, -14.8, -10.2, -7.0], "bonds_at_the_saddle": "C–O 1.97 Å", "log10_prefactor": 12.1}]}, "the_precursor_alone": {"about": "One dose and purge of the precursor on the clean face at 400 °C, in rev-vdW-DF2's simulation.", "gases_given_off_less_taken_up_per_nm2": {"CO(g)": 16, "H2(g)": 14, "Ir(acac)(CO)2(g)": -4.5, "CH2CO(g)": 1.8, "C2H2(g)": 0.34, "CH3CHO(g)": 0.13}, "left_on_each_nm2": {"C2*": 5.5}, "one_of_its_routes": "Ir(acac)(CO)2(g) → Ir(s) + 2 CH2CO(g) + 2 CO(g) + 3/2 H2(g) + 1/2 C2*", "steps": [{"step": "Ir(acac)(CO)2(g) → Ir(acac)(CO)2*", "values": "as above"}, {"step": "Ir(acac)(CO)2* → Ir(CO)2* + acac*", "values": "as above"}, {"step": "acac* → CH3C(CH)O* + CH3CO*", "values": "as above"}, {"step": "CH3C(CH)O* → CH3CO* + CH*", "values": "as above"}, {"step": "Ir(CO)2* → Ir(CO)* + CO*", "values": "as above"}, {"step": "CH3CO* → CH2CO* + H*", "times": "2", "rev-vdW-DF2": [0.04, 1.0, 3.5, 5.1, 6.2], "r²SCAN+rVV10": [0.0, 0.93, 4.3, 5.7, 6.8], "optB88-vdW": [0.1, 1.11, 2.3, 4.1, 5.4], "RPBE": [0.13, 1.13, 2.2, 4.0, 5.3], "bonds_at_the_saddle": "C–H 1.49 Å", "log10_prefactor": 13.9}, {"step": "CH2CO* → CH2CO(g)", "times": "2", "rev-vdW-DF2": [2.22, 2.22, -6.1, -2.2, 0.6], "r²SCAN+rVV10": [2.44, 2.44, -8.5, -4.1, -1.1], "optB88-vdW": [2.17, 2.17, -5.6, -1.8, 0.9], "RPBE": [1.55, 1.55, 1.0, 3.7, 5.6], "log10_prefactor": 17.3}, {"step": "Ir(CO)* → Ir* + CO*", "values": "as above"}, {"step": "CO* → CO(g)", "times": "2", "values": "as above"}, {"step": "CH* → C* + H*", "times": "1/2", "values": "as above"}, {"step": "CH* + C* → CHC*", "times": "1/2", "rev-vdW-DF2": [-0.23, 1.12, 1.4, 3.5, 4.9], "r²SCAN+rVV10": [-0.16, 1.18, 0.8, 3.0, 4.5], "optB88-vdW": [-0.19, 1.12, 1.4, 3.4, 4.9], "RPBE": [-0.15, 1.17, 0.9, 3.0, 4.5], "bonds_at_the_saddle": "C–C 2.28 Å", "log10_prefactor": 13.3}, {"step": "CHC* → C2* + H*", "times": "1/2", "values": "as above"}, {"step": "2 H* → H2*, with no saddle by assumption", "times": "3/2", "note": "Many starts of H2* fell apart as they relaxed on the learned potential PET-MAD, so the simulation lets it split and rejoin with no saddle, beside any path that has one. DFT didn't test that.", "reaction_energy_eV": {"rev-vdW-DF2": 1.48, "r²SCAN+rVV10": 1.76, "optB88-vdW": 1.35, "RPBE": 1.31}}, {"step": "H2* → H2(g)", "times": "3/2", "rev-vdW-DF2": [0.06, 0.06, 11.6, 11.6, 11.5], "r²SCAN+rVV10": [0.07, 0.07, 11.5, 11.5, 11.4], "optB88-vdW": [0.07, 0.07, 11.4, 11.4, 11.4], "RPBE": [-0.02, 0.0, 12.4, 12.2, 12.1], "log10_prefactor": 12.1}, {"step": "Ir* → Ir(s)", "values": "as above"}]}, "by_thermodynamics": {"about": "Each reactant's most favourable overall reaction by itself or with the film, whatever its rate, among the calculated solids and this network's gases, by rev-vdW-DF2's free energy at 300 °C.", "Ir(acac)(CO)2": {"reaction": "Ir(acac)(CO)2(g) → Ir(s) + 13/4 C(s) + 2 CO2(g) + 7/4 CH4(g)", "electronic energy, and free energy at 200, 300 and 400 °C with each gas at 1 bar, in eV": {"rev-vdW-DF2": [-2.57, -4.21, -4.52, -4.82], "r²SCAN+rVV10": [-2.59, -4.23, -4.54, -4.84], "optB88-vdW": [-2.44, -4.08, -4.39, -4.69], "RPBE": [-2.17, -3.81, -4.12, -4.43]}, "agreement": "The functionals agree on the sign at 300 °C, where they differ by up to 0.42 eV, or 10% of its mean size."}, "CH3OH": {"reaction": "CH3OH(g) → 1/4 CO2(g) + 3/4 CH4(g) + 1/2 H2O(g)", "electronic energy, and free energy at 200, 300 and 400 °C with each gas at 1 bar, in eV": {"rev-vdW-DF2": [-0.68, -0.99, -1.04, -1.09], "r²SCAN+rVV10": [-0.7, -1.01, -1.06, -1.11], "optB88-vdW": [-0.68, -0.99, -1.04, -1.1], "RPBE": [-0.78, -1.09, -1.15, -1.2]}, "agreement": "The functionals agree on the sign at 300 °C, where they differ by up to 0.11 eV, or 10% of its mean size."}}, "decomposition_in_the_gas": {"method": "Single points in Gaussian bases in our DFT code, on PBE0-D3(BJ) structures, for the single steps that a search with the learned potential OrbMol-v2 found likeliest. Saddles have transition-state theory's rates, and bonds that break without one a ceiling, from rejoining at every collision. The rates are for 10 Pa of the vapour in 100 Pa of N2, and are forward ones alone, so less is lost where the products rejoin. Surfaces, chains and routes of several steps aren't counted, and can be far faster. Against 5 measured rates of silanes' and aluminium alkyls' eliminations at high pressure, the rates were off by a mean factor of 18.1 in ωB97M-V, 19.8 in PBE0-D3(BJ) and 86.0 in r²SCAN-D4. As free-energy barriers, in ωB97M-V, 8 differences between them of over 0.2 eV (0.68 on average) were 29% off, and 100% had the right sign. So ωB97M-V missed our pass mark (tenfold, with differences under 50% off and 85% right in sign). No transition metal's rate was checked, nor the slowing at low pressure. These rates aren't in the simulation.", "Ir(acac)(CO)2": {"fastest_at_400_°C": "Ir(acac)(CO)2 → Ir(acac)(CO) + CO", "log10 of a ceiling on the calculated channels' forward rate per second at 200, 300 and 400 °C": {"ωB97M-V": [-11.7, -6.4, -2.7], "PBE0-D3(BJ)": [-14.8, -9.0, -5.0], "r²SCAN-D4": [-15.8, -9.8, -5.7], "ωB97M(2)": [-13.8, -8.1, -4.2], "CCSD(T)": [-12.9, -7.4, -3.6]}}, "CH3OH": {"fastest_at_400_°C": "CH3OH → CH3 + OH", "log10 of a ceiling on the calculated channels' forward rate per second at 200, 300 and 400 °C": {"ωB97M-V": [-27.2, -20.1, -15.0], "PBE0-D3(BJ)": [-26.3, -19.3, -14.4], "r²SCAN-D4": [-24.5, -17.9, -13.2], "ωB97M(2)": [-27.5, -20.3, -15.2], "CCSD(T)": [-26.8, -19.7, -14.8]}}}}, "simulated_growth": {"about": "Simulated every 25 °C. Growth is the metal's atoms a nm² in the last cycle, and counts from 0.15. It's unlimited, as in chemical vapour deposition, if it's over 30 or if a dose of the precursor by itself still deposits over a quarter as much after 200 to 1,900 s of it, on the shared steps, which lack any traps or routes that this cycle's add. That deposit may then still be changing, by tenfold or more. What one reactant deposits otherwise is named at about that share, and etching is a net loss of the metal. Such rates assume an endless supply of gas. Self-limited growth needn't be saturated, since the cycle may clear the residues that stop a reactant by itself. A window is where growth is self-limited, the metal's share of the deposit is within 9 at.% of the film's, the precursor doesn't go on depositing with its residues, and no foreign solid is named. One is named only if it's favoured at the end of every dose (in unlimited growth, of the precursor's), among the elements and the incomplete set of compounds, nearly all binary, that were calculated. The face also has to hold over one atom a nm² of each of its foreign elements, even if only in whole ligands, so a solid may be favoured within a window too. Of several, the one that gains most for each of its atoms is named, though another may be more stable. All four functionals put every checked deposition from a halide, a carbonyl or RuO4 too far uphill, by about half of its enthalpy's mean size, so a lack of growth, or etching, may be false even where they agree.", "doubt": "In the model all sites are alike, and each fragment and top has the best place that was found, so on this face every site can act as the step's edge, and the terraces have no paths of their own. As the precursor lands, a ligand already lets go of much of its hold on the metal, so its binding includes that, and its first barriers aren't those of the whole molecule. Whether a search finds such a form is partly chance, and can make similar precursors' binding differ by over 2 eV. The precursor's carbon has no sink in the model's main runs, so any that stays shuts the face, and limits the growth by assumption. A lack of deposition by the precursor alone, or a window's upper end, is therefore no sign that it's stable. In the other limit, if its carbon can also become graphite with no barrier, which may be too easy, the precursor alone first goes on depositing at 200 °C in rev-vdW-DF2. Only bare C atoms and chains become graphite, so any other fragments can jam the face, and delay that by over 100 K.", "rev-vdW-DF2": {"outcomes": {"50 to 550 °C": "no growth of Ir, with solid C favoured", "575 to 650 °C": "unlimited growth, with solid C favoured"}, "°C": [100, 150, 200, 250, 300, 350, 400], "Ir in a cycle": [0, 0, 0, 0, 0, 0.013, 0.037], "Ir from the precursor alone, with no sink for its carbon": [0, 0, 0, 0.0083, 0, 0.0052, 0.01], "Ir from the precursor alone, if its residues can form solids, and its carbon graphite, with no barrier": [0, 0.021, 5.5, 8.6, 17, 120, 1000], "C left in broken ligands by its first dose": [11, 19, 18, 14, 11, 11, 11], "at_400_°C_where_the_cycles_give_no_growth": {"left_on_each_nm2": {"C2*": 5.5}, "most_limiting_step": "C2H2* → C2H2(g), in the dose and purge of Ir(acac)(CO)2. Its barrier on the bare face is 3.42 eV. Made ten times faster both ways, it raises the growth a few cycles later from 0.037 to 3.2, the most of 31 tried that pile up no residue. Over the last 20 of 200 more cycles the mean growth is 3.2 with that haste, and 0.037 without."}}, "r²SCAN+rVV10": {"outcomes": {"50 to 400 °C": "no growth of Ir, with solid C favoured", "425 to 600 °C": "self-limited growth, with solid C favoured", "625 to 650 °C": "unlimited growth, with solid C favoured"}, "°C": [100, 150, 200, 250, 300, 350, 400], "Ir in a cycle": [0.0091, 0, 0, 0.01, 0.012, 0.042, 0.12], "Ir from the precursor alone, with no sink for its carbon": [0.011, 0, 0, 0.0056, 0.016, 0.0093, 0.019], "Ir from the precursor alone, if its residues can form solids, and its carbon graphite, with no barrier": [0.012, 0, 0.024, 5.7, 9.2, 27, 180], "C left in broken ligands by its first dose": [9.6, 12, 19, 18, 14, 12, 13], "at_400_°C_where_the_cycles_give_no_growth": {"left_on_each_nm2": {"C2*": 6.5}, "most_limiting_step": "C2H2* → C2H2(g), in the dose and purge of Ir(acac)(CO)2. Its barrier on the bare face is 3.82 eV. Made ten times faster both ways, it raises the growth a few cycles later from 0.12 to 7.8, the most of 31 tried that pile up no residue. Over the last 20 of 200 more cycles the mean growth is 7.8 with that haste, and 0.12 without."}}, "optB88-vdW": {"outcomes": {"50 to 200 °C": "no growth of Ir, with solid C favoured", "225 to 650 °C": "unlimited growth, with solid C favoured"}, "°C": [100, 150, 200, 250, 300, 350, 400], "Ir in a cycle": [0, 0, 0.067, 0.32, 2.0, 8.1, 25], "Ir from the precursor alone, with no sink for its carbon": [0, 0, 0.028, 0.29, 2.6, 8.1, 25], "Ir from the precursor alone, if its residues can form solids, and its carbon graphite, with no barrier": [0, 0, 0.03, 8.1, 15, 42, 290], "still_changing_in_the_last_cycle": "200 °C", "C left in broken ligands by its first dose": [12, 20, 19, 13, 12, 11, 11], "at_200_°C_where_the_cycles_give_no_growth": {"left_on_each_nm2": {"CH3C(CH)O*": 3.6, "C2*": 1.2, "CHC*": 0.57, "H*": 0.27}, "most_limiting_step": "None was confirmed. Making C2H2* → C2H2(g) ten times faster both ways raises the growth a few cycles later from 0.064 to 0.2, the most of 18 tried that pile up no residue, but that gain fades. Over the last 20 of 200 more cycles the mean growth is 0.051 with that haste, and 0.036 without. No other step was followed so long."}}, "RPBE": {"outcomes": {"50 to 650 °C": "no growth of Ir, with solid C favoured"}, "°C": [100, 150, 200, 250, 300, 350, 400], "Ir in a cycle": [0, 0, 0, 0, 0, 0, 0], "Ir from the precursor alone, with no sink for its carbon": [0, 0, 0, 0, 0, 0, 0], "Ir from the precursor alone, if its residues can form solids, and its carbon graphite, with no barrier": [0, 0, 2.6, 7.0, 36, 780, 11000], "C left in broken ligands by its first dose": [8.7, 14, 15, 12, 11, 11, 11], "at_400_°C_where_the_cycles_give_no_growth": {"left_on_each_nm2": {"C2*": 5.5}, "most_limiting_step": "C2H2* → C2H2(g), in the dose and purge of Ir(acac)(CO)2. Its barrier on the bare face is 2.56 eV. Made ten times faster both ways, it raises the growth a few cycles later from 0.00053 to 0.14, the most of 28 tried that pile up no residue. Over the last 20 of 200 more cycles the mean growth is 0.14 with that haste, and 0.00053 without."}}, "rev-vdW-DF2, if every adsorbate crowds every other": {"50 to 350 °C": "no growth of Ir, with solid C favoured", "375 to 650 °C": "unlimited growth, with solid C favoured"}}, "one_simulated_cycle": {"about": "Cycle 6 of rev-vdW-DF2's simulation at 400 °C, on each nm². Only the largest amounts are given.", "doses": [{"dose": "Ir(acac)(CO)2", "gases_given_off_less_taken_up": {"CO(g)": 0.13, "H2(g)": 0.08, "Ir(acac)(CO)2(g)": -0.037, "C2H2(g)": 0.033, "CH2CO(g)": 0.018}, "left_after_its_purge": {"C2*": 5.5}}, {"dose": "CH3OH", "gases_given_off_less_taken_up": {"H2(g)": 0.049, "CH3OH(g)": -0.04, "CO(g)": 0.022, "HCHO(g)": 0.018, "C2H2(g)": 0.014}, "left_after_its_purge": {"C2*": 5.5}}]}, "simulated_window_up_to_400_°C": {"rev-vdW-DF2": "none", "r²SCAN+rVV10": "none", "optB88-vdW": "none", "RPBE": "none", "agreement": "No functional has one.", "rev-vdW-DF2, if every adsorbate crowds every other": "none"}}